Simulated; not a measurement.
{"formula": "Hf2Zr3Zn", "space_group": "P4/mmm", "property": "plasma frequency and Fermi velocity", "method": {"name": "r²SCAN", "program": "The DFT code and BoltzTraP2 26.3.1", "known_error": "In our tests on 28 metals, its plasma frequencies missed the measured ones by 13% in the median and were mostly too high, most of all in the magnets Fe and FeSn, at 1.7 and 2.6 times the measured."}, "notes": ["BoltzTraP2 interpolated the bands from 396 irreducible k-points. The sums over the Fermi surface are at 300 K, without spin–orbit coupling. The plasma frequency is Drude's, unscreened. All electrons are taken to have one mean free path λ, which isn't calculated. Correlations that make electrons heavier are left out."], "values": {"plasma_frequency_eV": 4.18, "rms_fermi_velocity_1e5_m_per_s": 3.38, "resistivity_times_mean_free_path_1e-16_ohm_m2": 10.5, "lowest_plasma_frequency_eV": 3.52, "highest_plasma_frequency_eV": 4.47, "resistivity_times_mean_free_path_along_best_axis_1e-16_ohm_m2": 8.87, "resistivity_times_mean_free_path_along_worst_axis_1e-16_ohm_m2": 16.8}, "structure": {"cell": {"a": 3.216, "c": 12.49}, "sites": [["Hf", "2g", 0, 0, 0.1803], ["Zr", "1c", 0.5, 0.5, 0], ["Zr", "2h", 0.5, 0.5, 0.3536], ["Zn", "1b", 0, 0, 0.5]], "relaxed_in": "r²SCAN", "starting_structure": "a calculated one from the Alexandria database"}, "ground_state": {"method": "r²SCAN", "program": "dft", "energy_above_hull_meV_per_atom": 57, "magnetic_order": "none"}, "notes_on_the_results": {"notes": ["The plasma frequency is 4.47 eV in the ab plane and 3.52 along c, with a root mean square of 4.18. On their own k-mesh, these sums have 1.26 states per eV and atom at the Fermi level.", "The resistivity times λ is 8.87 × 10⁻¹⁶ Ω m² in the ab plane and 16.8 along c, with a harmonic mean of 10.5."]}, "run_times": {"this_property": ["r²SCAN single point with band energies, 2 runs (6 atoms, 324 k-points): 14 s (bands at 72 k-points) and 14 s (bands at 168 k-points) on 4 vCPUs (AMD EPYC).", "r²SCAN single point with band energies, 3 runs (6 atoms, 324 k-points): from 7 s (bands at 396 k-points) to 10 s (bands at 320 k-points) on 16 vCPUs (AMD EPYC), summing to 25 s.", "BoltzTraP2, band interpolation and Boltzmann transport, 3 runs (6 atoms, 9 bands): from 3 s (72 irreducible k-points) to 4 s (396 irreducible k-points) on 4 vCPUs (AMD EPYC), summing to 11 s.", "Together these used 9.3 vCPU-minutes."]}}